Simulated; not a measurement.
{"formula": "Cu2GaAlSe4", "space_group": "I-42m", "property": "surface energy and band edges", "of": {"face": "(1 0 2)", "termination": "Cu2GaAlSe4, with Cu2GaAlSe4 at 1.98 Å beneath it as cut"}, "method": {"name": "r²SCAN on a slab, with HSE06 for the band edges that are marked so", "program": "dft", "known_error": "In our tests on ten faces, ionisation energies were on average 0.4 eV off in HSE06 and 0.8 in r²SCAN, and up to 1.1 and 1.7 too low (MgO), and seven faces' affinities 0.3 and 0.4 eV off on average, and up to 0.9 and 1.2; the surface energy is untested."}, "notes": ["The cut breaks 4.6 Cu–Se (2.40 Å), 2.3 Al–Se (2.42 Å) and 2.3 Ga–Se (2.44 Å) bonds per nm², for the two new faces together.", "The slab is bare and stoichiometric. A learned potential (PET-OMat) chose its cut and starting positions, from which r²SCAN relaxed it, with its middle held. A reconstruction may have been missed.", "The remaining notes are on the crystal's structure and ground state.", "r²SCAN puts Cu's and Ag's filled d levels too high, so such a compound's gap is typically 0.6 to 1.1 eV too narrow, and can close."], "structure": {"cell": {"a": 5.542, "c": 11.294}, "sites": [["Cu", "4d", 0, 0.5, 0.25], ["Ga", "2a", 0, 0, 0], ["Al", "2b", 0, 0, 0.5], ["Se", "8i", 0.2481, 0.2481, 0.3728]], "relaxed_in": "r²SCAN", "starting_structure": "a calculated one from the Alexandria database", "slab": {"atoms": 72, "thickness_A": 17.8, "surface_cell": {"a": 5.54, "b": 15.82, "gamma": 90.0}}}, "values": {"surface_energy_J_per_m2": 0.44, "ionisation_energy_eV": 5.07, "electron_affinity_eV": 4.44, "ionisation_energy_hse06_eV": 5.67, "electron_affinity_hse06_eV": 4.3, "gap_at_face_eV": 0.62, "tensile_surface_stress_averaged_over_directions_N_per_m": 0.6, "outer_atoms_move_out_from_slab_middle_A": {"Se": {"least": -0.01, "greatest": 0.39}, "Ga": -0.59, "Al": -0.69, "Cu": -0.55}}, "ground_state": {"method": "r²SCAN", "program": "dft", "energy_above_hull_meV_per_atom": 13, "magnetic_order": "none"}, "notes_on_the_results": {"notes": ["The remaining notes are on the crystal's structure and ground state.", "Another structure of this formula, one from the Materials Project in space group I-4, lies 12 meV per atom below the crystal."]}, "run_times": {"this_property": ["The learned potential PET-OMat, first guess at the structure, which DFT may not use (8 atoms): 9 s on 4 vCPUs (AMD EPYC).", "The learned potential PET-OMat, screening and relaxations of candidate slabs, 3 runs (at most 128 atoms): from 38 s (1 face) to 4.5 min (13 faces) on 16 vCPUs (AMD EPYC), summing to 6.8 min.", "r²SCAN relaxation in a fixed cell, 6 runs (cell with vacuum): from 23 s (24 atoms, 16 k-points, 5 steps) to 3.5 min (96 atoms, 6 k-points, 6 steps) on 16 vCPUs (AMD EPYC), summing to 8.8 min.", "r²SCAN single point, 11 runs (cell with vacuum): from 28 s (24 atoms, 36 k-points) to 2.3 min (48 atoms, 60 k-points) on 16 vCPUs, summing to 14 min.", "r²SCAN single point, 6 runs: from 13 s (8 atoms, 6×6×6 k-mesh) to 3.0 min (8 atoms, 1,260 k-points) on 4 vCPUs (AMD EPYC), summing to 5.8 min.", "r²SCAN single point with band energies, 3 runs (cell with vacuum): from 67 s (32 atoms, 36 k-points, bands at 28 k-points) to 5.3 min (96 atoms, 9 k-points, bands at 14 k-points) on 16 vCPUs (AMD EPYC), summing to 9.5 min.", "r²SCAN single point with band energies, 2 runs (8 atoms, bands at 1 k-point): 10 s (5×5×5 k-mesh) and 12 s (147 k-points) on 4 vCPUs (AMD EPYC).", "HSE06 single point with band energies (8 atoms, 5×5×5 k-mesh, bands at 1 k-point): 45 s on 16 vCPUs (Intel Xeon).", "HSE06 single point, 3 runs (cell with vacuum): from 46 s (24 atoms, 9 k-points) to 4.6 min (48 atoms, 6 k-points) on 16 vCPUs (AMD EPYC), summing to 9.7 min.", "Together these used 14 vCPU-hours.", "These runs were for 4 cuts of its faces together."]}}